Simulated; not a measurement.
{"formula": "PuNi4", "space_group": "C2/m", "property": "relaxed structure and formation energy", "method": {"name": "r²SCAN", "program": "dft", "known_error": "On compounds of Pa to Cm in our tests, with or without rVV10, it missed over 50 measured formation enthalpies by 0.07 to 0.08 eV per atom and 147 volumes by 2.2% on average."}, "notes": ["A learned potential took the relaxation's first steps, and DFT finished it. No distortion of lower symmetry was looked for, except any that an order of spins or orbitals brings, so the crystal may be unstable against one.", "The values with spin–orbit coupling rest on a further run, with no atom moved and the spins started along c. All the others leave it out. With Pa to Cm we haven't tested the coupling's effect on the formation energy against measurement, and it can differ much between functionals and between programs.", "The hull is built from a list of measured and predicted phases of these elements, in the same method. Most of those were relaxed by a learned potential and then loosely by DFT, which in a few left the potential's cell as it was.", "In our tests the cohesive energies of 22 transition metals missed by 0.4 eV per atom on average, and a compound carries its elements' errors in proportion.", "In our tests the cohesive energies of Th to Cm missed by up to 1 eV per atom.", "The density takes Pu's mass number as 244.", "The states at the Fermi level are averaged over about 0.1 eV.", "A label such as Pu1 counts that element's sites, in the structure's order.", "Our list of phases has no other structure of this formula, so none was compared.", "A partly filled 5f shell has several states in r²SCAN, and a calculation can end in one that is up to 0.1 eV per atom above the lowest, with another gap and another ranking of the magnetic orders. In our tests, r²SCAN's volumes for metals with moments on plutonium ran from 6% too small to 10% too large.", "The moments on plutonium are the spins alone, without the orbital moment, which opposes the spin and is usually as large or larger. The real moments on plutonium, and their order, may be quite different, and in many such metals they vanish. With five 5f electrons plutonium's real moment is about 1 μB at most, and with six it is zero, so a larger spin here doesn't mean a larger real moment.", "Plutonium has no stable isotope, so this crystal is radioactive.", "DFT can miss strong correlation in the 5f bands of plutonium, so the real states at the Fermi level may be quite different.", "r²SCAN can give a metal moments that are too large, or that the real one lacks, and can choose the wrong order."], "caution": "Some of these results are doubtful; see the notes after them.", "structure": {"cell": {"a": 4.847, "b": 8.425, "c": 10.086, "beta": 99.25}, "sites": [["Pu", "2a", 0, 0, 0], ["Pu", "4i", 0.1253, 0, 0.3566], ["Ni", "4g", 0, 0.336, 0], ["Ni", "4i", 0.4327, 0, 0.7991], ["Ni", "8j", 0.1308, 0.3245, 0.4035], ["Ni", "8j", 0.1856, 0.2502, 0.8035]], "relaxed_in": "r²SCAN", "before_relaxation": {"source": "a measured one from the Crystallography Open Database", "space_group": "C2/m", "cell": {"a": 4.87, "b": 8.46, "c": 10.27, "beta": 100}, "sites": [["Pu", "2a", 0, 0, 0], ["Pu", "4i", 0.1263, 0, 0.3552], ["Ni", "4g", 0, 0.3331, 0], ["Ni", "4i", 0.4288, 0, 0.8013], ["Ni", "8j", 0.1422, 0.33, 0.4066], ["Ni", "8j", 0.1801, 0.2493, 0.8007]]}}, "values": {"formation_energy_eV_per_atom": -0.235, "energy_above_hull_meV_per_atom": 1, "cohesive_energy_eV_per_atom": 4.61, "band_gap_eV": 0.0, "states_at_fermi_level_per_eV_per_atom": 0.97, "unenhanced_sommerfeld_coefficient_mJ_per_K2_per_mol_of_atoms": 2.28, "density_g_per_cm3": 11.74, "volume_Å3_per_atom": 13.55, "magnetic_order": "ferrimagnetic", "kind_of_order_is_decided_in_this_method": true, "net_moment_μB_per_formula_unit": 3.67, "formation_energy_with_spin_orbit_eV_per_atom": -0.265, "band_gap_with_spin_orbit_eV": 0.0, "states_at_fermi_level_with_spin_orbit_per_eV_per_atom": 0.96, "dimensions_of_bonding": 3, "is_polar": false, "nearest_neighbours_Å": {"Ni–Ni": 2.41, "Pu–Ni": 2.77}, "neighbours": {"Pu1": "18 Ni at 2.79 to 3.14 Å and 2 Pu at 3.55 Å", "Pu2": "14 Ni at 2.77 to 2.92 Å and 2 Pu at 3.31 and 3.55 Å", "Ni1": "9 Ni (6 at 2.41 to 2.43 and 3 at 2.76 to 2.82 Å) and 3 Pu (2 at 2.79 and 1 at 2.83 Å)", "Ni2": "8 Ni (6 at 2.43 and 2 at 2.50 Å) and 4 Pu (1 at 2.85, 1 at 2.90 and 2 at 3.14 Å) [icosahedron]", "Ni3": "8 Ni at 2.44 to 2.96 Å and 4 Pu (1 at 2.77, 1 at 2.84 and 2 at 2.92 Å)", "Ni4": "8 Ni at 2.41 to 2.48 Å and 4 Pu (1 at 2.89, 1 at 2.92 and 2 at 3.12 Å) [icosahedron]"}, "lowest_mixture_of_other_formulas": [{"formula": "PuNi5", "space_group": "P6/mmm", "share_of_atoms": 0.8, "formation_energy_eV_per_atom": -0.219}, {"formula": "PuNi2", "space_group": "Fd-3m", "share_of_atoms": 0.2, "formation_energy_eV_per_atom": -0.304}], "energy_above_that_mixture_meV_per_atom": 1}, "measured": ["Measured at an unlisted temperature: a = 4.870 Å, b = 8.460 Å, c = 10.270 Å and β = 100.00° (Cromer and Larson, Acta Crystallographica 13, 909, 1960; COD 2310178). The relaxed volume is 2.4% smaller. In the measured cell, the relaxed fractional coordinates put every atom within 0.08 Å of its measured place.", "Measured: density 11.3 g/cm³ (PuNi4 type, monoclinic, X-ray).", "Measured: volume 13.89 Å³/atom (diffraction)."], "notes_on_the_results": {"notes": ["The formation energy is relative to distorted δ-Pu (not its usual form, antiferromagnetic in r²SCAN, unlike the real metal) and ferromagnetic fcc Ni.", "The relaxed crystal is itself among the listed phases, one from the Materials Project, and the Materials Project or the COD lists a sample in its space group.", "A distortion to a lower symmetry shifts atoms by up to 0.01 Å, which is averaged out in the structure that is given."]}, "run_times": {"relaxation_and_ground_state": ["r²SCAN single point, 6 runs (spin-polarised): from 2.1 min (15 atoms, 50 k-points) to 7.8 min (30 atoms, 128 k-points, light settings) on 16 vCPUs (AMD EPYC), summing to 21 min.", "r²SCAN single point, 8 runs (spin-polarised): from 2.8 min (15 atoms, 256 k-points, light settings) to 42 min (15 atoms, 432 k-points) on 4 vCPUs, summing to 2.2 h.", "r²SCAN single point, 10 runs (spin-polarised): from 28 s (30 atoms, 128 k-points, light settings) to 64 min (30 atoms, 240 k-points) on one H100 GPU, summing to 2.7 h.", "r²SCAN single point, 3 runs (30 atoms, 128 k-points, spin-polarised, light settings): 2.5 to 40 min each on 32 vCPUs (AMD EPYC), summing to 68 min.", "r²SCAN relaxation (15 atoms, 245 k-points, spin-polarised, 6 steps): 46 min on 4 vCPUs (Intel Xeon Platinum 8259CL).", "r²SCAN relaxation, 3 runs (30 atoms, spin-polarised): from 38 min (96 k-points, 9 steps) to 2.1 h (96 k-points, 10 steps) on one H100 GPU, summing to 4.1 h.", "r²SCAN relaxation, 3 runs (30 atoms, 96 k-points, spin-polarised): from 2.9 h (7 steps) to 4.2 h (11 steps) on 32 vCPUs, summing to 11 h.", "r²SCAN relaxation (30 atoms, 96 k-points, spin-polarised, 6 steps): 6.6 min on 16 vCPUs (AMD EPYC).", "r²SCAN relaxation, with its SCF unconverged, 4 runs (30 atoms, 96 k-points, spin-polarised): 52 to 70 s each on one H100 GPU, summing to 3.8 min.", "r²SCAN relaxation, with its SCF unconverged, 2 runs (30 atoms, spin-polarised): 9.1 min (96 k-points) and 34 min (240 k-points) on 16 vCPUs.", "r²SCAN single point, with its SCF unconverged (30 atoms, 240 k-points, spin-polarised): 2.1 min on one H100 GPU.", "r²SCAN single point, with its SCF unconverged (15 atoms, 440 k-points, spin-polarised): 6.6 min on 16 vCPUs (AMD EPYC).", "r²SCAN single point with band energies, with its SCF unconverged, 2 runs (15 atoms, 440 k-points, spin-polarised): 6.2 min (bands at 204 k-points) and 12 min (bands at 203 k-points) on 16 vCPUs.", "r²SCAN single point with band energies, 2 runs (15 atoms, 440 k-points, spin-polarised): 12 min (bands at 203 k-points) and 12 min (bands at 204 k-points) on 32 vCPUs (AMD EPYC).", "r²SCAN single point with band energies (15 atoms, 440 k-points, bands at 203 k-points, spin-polarised): 11 min on one H100 GPU.", "r²SCAN single point with density of states (15 atoms, 108 k-points, 864-point k-mesh for the density of states, spin-polarised): 5.2 min on one H100 GPU.", "r²SCAN+SOC single point with density of states, with its SCF unconverged (15 atoms, 108 k-points, 864-point k-mesh for the density of states): 29 min on 16 vCPUs (Intel Xeon).", "r²SCAN+SOC single point with density of states (15 atoms, 108 k-points, 864-point k-mesh for the density of states): 49 min on 32 vCPUs (AMD EPYC).", "Together these used 469 vCPU-hours and 7.2 h of an H100."]}}